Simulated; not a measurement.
{"formula": "LiSbO2", "space_group": "P2_1/c", "property": "spin–orbit splittings at the band edges", "method": {"name": "r²SCAN with spin–orbit coupling", "program": "dft", "known_error": "In our tests on 11 semiconductors with no atom heavier than tellurium, r²SCAN's split-off energies were typically 5% under the measured ones (in Carrier and Wei, arXiv:cond-mat/0403409), while its gaps are usually too narrow, and its spin splittings have had only one test against measurement (Sakano et al., arXiv:1205.3005)."}, "notes": ["The bands, and so the gap, were made self-consistent with spin–orbit coupling, with no atom moved.", "The crystal has an inversion, which with time reversal keeps every level twofold, so no band's spins are split.", "Coordinates of k are in the reciprocal axes of the conventional cell.", "The remaining notes are on the crystal's structure and ground state.", "The gap in r²SCAN+rVV10 is typically 20 to 30% too narrow, by our tests."], "caution": "The crystal's structure or ground state is in some doubt; see the notes after the results.", "values": {"r²SCAN_gap_without_the_coupling_eV": 3.5, "r²SCAN_gap_with_the_coupling_eV": 3.49, "valence_top_at": "near k = (0, 0, 0.33)", "conduction_bottom_at": "near k = (0.37, 0.06, −0.44)", "valence_spin_splitting_meV": 0, "valence_spin_splitting_coefficient_α_eV_Å": 0, "conduction_spin_splitting_meV": 0, "conduction_spin_splitting_coefficient_α_eV_Å": 0}, "structure": {"cell": {"a": 4.866, "b": 17.654, "c": 5.507, "beta": 90.03}, "sites": [["Li", "4e", 0.2293, 0.2131, 0.4325], ["Li", "4e", 0.2705, 0.7132, 0.4057], ["Sb", "4e", 0.2482, 0.5981, 0.9536], ["Sb", "4e", 0.252, 0.0983, -0.0199], ["O", "4e", 0.1423, 0.6181, 0.607], ["O", "4e", 0.1677, 0.6963, 0.0708], ["O", "4e", 0.3324, 0.1964, 0.0976], ["O", "4e", 0.3576, 0.118, 0.6336]], "relaxed_in": "r²SCAN+rVV10", "starting_structure": "a calculated one from the Materials Project"}, "ground_state": {"method": "r²SCAN+rVV10", "program": "dft", "energy_above_hull_meV_per_atom": 7, "magnetic_order": "none"}, "notes_on_the_results": {"notes": ["Without the coupling, neither edge is a threefold level that lies clear of the other bands, so no split-off energy is given.", "The remaining notes are on the crystal's structure and ground state.", "Learned potentials relaxed some other structures of this formula and put them higher, and DFT didn't calculate them, so one may still be lower."]}, "run_times": {"this_property": ["r²SCAN single point (32 atoms, 18 k-points): 17 s on 4 vCPUs (AMD EPYC).", "r²SCAN single point (32 atoms, 100 k-points): 17 s on 16 vCPUs (AMD EPYC).", "r²SCAN single point with band energies, 3 runs (32 atoms, 18 k-points): from 16 s (bands at 64 k-points) to 25 s (bands at 68 k-points) on 16 vCPUs (AMD EPYC), summing to 59 s.", "r²SCAN+SOC single point with band energies (32 atoms, 18 k-points, with a search for the band edges over many further k-points): 42 s on 16 vCPUs (AMD EPYC).", "Together these used 33 vCPU-minutes."]}}